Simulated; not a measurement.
{"formula": "LiEu2H4", "space_group": "I4/mmm", "property": "relaxed structure and formation energy", "method": {"name": "r²SCAN", "program": "dft", "known_error": "On compounds other than oxides and halides in our tests, it missed measured formation enthalpies by 0.06 eV per atom and volumes by 1.6% on average. Its competing phases and elements may have used any of our builds. Put on one zero, their energies agreed within 0.13 meV per atom in nine of ten, but about one magnetic run in fifty ended in another state."}, "notes": ["A learned potential took the relaxation's first steps, and DFT finished it. No distortion of lower symmetry was looked for, except any that an order of spins or orbitals brings, so the crystal may be unstable against one.", "The hull is built from a list of measured and predicted phases of these elements, in the same method. Most of those were relaxed by a learned potential and then loosely by DFT, which in a few left the potential's cell as it was.", "The states at the Fermi level are averaged over about 0.1 eV.", "The formation energy leaves out zero-point energy, which matters with so much hydrogen.", "A label such as H1 counts that element's sites, in the structure's order.", "The formation energy is relative to bcc Li, distorted bcc Eu (antiferromagnetic in r²SCAN) and H₂ molecules.", "Our list of phases has no other structure of this formula, so none was compared.", "r²SCAN puts Eu's filled 4f levels too high, which narrows the gap of a compound of divalent Eu or closes it, and its volume can be 5% too small.", "r²SCAN can choose the wrong magnetic order in a metal."], "structure": {"cell": {"a": 3.735, "c": 12.598}, "sites": [["Li", "2a", 0, 0, 0], ["Eu", "4e", 0, 0, 0.3553], ["H", "4c", 0, 0.5, 0], ["H", "4e", 0, 0, 0.1623]], "relaxed_in": "r²SCAN", "before_relaxation": {"source": "a calculated one from the Alexandria database", "space_group": "I4/mmm", "cell": {"a": 3.728, "c": 12.616}, "sites": [["Li", "2a", 0, 0, 0], ["Eu", "4e", 0, 0, 0.3563], ["H", "4c", 0, 0.5, 0], ["H", "4e", 0, 0, 0.1628]]}}, "values": {"formation_energy_eV_per_atom": -0.561, "energy_above_hull_meV_per_atom": 24, "cohesive_energy_eV_per_atom": 2.74, "band_gap_eV": 0.0, "states_at_fermi_level_per_eV_per_atom": 0.5, "unenhanced_sommerfeld_coefficient_mJ_per_K2_per_mol_of_atoms": 1.18, "density_g_per_cm3": 5.95, "volume_Å3_per_atom": 12.55, "magnetic_order": "ferromagnetic", "kind_of_order_is_decided_in_this_method": true, "net_moment_μB_per_formula_unit": 15.0, "dimensions_of_bonding": 3, "is_polar": false, "nearest_neighbours_Å": {"Li–H": 1.87, "Eu–H": 2.43}, "neighbours": {"Li": "6 H (4 at 1.87 and 2 at 2.04 Å) [LiH₆ octahedron]", "Eu": "9 H (1 at 2.43, 4 at 2.61 and 4 at 2.65 Å), 4 Li at 3.21 Å and 9 Eu (1 at 3.64 and 8 at 3.74 Å)", "H1": "2 Li at 1.87 Å (180° apart) and 4 Eu at 2.61 Å", "H2": "1 Li at 2.04 Å and 5 Eu (1 at 2.43 and 4 at 2.65 Å)"}, "shortest_distances_of_other_pairs_Å": {"Li–Li": 3.74}, "lowest_mixture_of_other_formulas": [{"formula": "EuH2", "space_group": "Pnma", "share_of_atoms": 0.857, "formation_energy_eV_per_atom": -0.683, "structure_is_from": "the Materials Project"}, {"formula": "Li", "share_of_atoms": 0.143}], "energy_above_that_mixture_meV_per_atom": 24}, "notes_on_the_results": {"notes": ["Through its 6 H, Li shares faces with 8 Eu, and corners with 4 Li (Li–H–Li 180°) and 2 Eu. Through its 9 H, Eu shares faces with 4 Li and 5 Eu, edges with 4 Eu, and corners with 1 Li and 8 Eu.", "The relaxed crystal is itself among the listed phases, one from Alexandria."]}, "run_times": {"relaxation_and_ground_state": ["The learned potential PET-OMat, first guess at the structure, which DFT may not use (7 atoms): 10 s on 4 vCPUs (AMD EPYC).", "r²SCAN single point, 13 runs (spin-polarised): from 7 s (7 atoms, 100 k-points) to 32 s (14 atoms, 484 k-points) on 4 vCPUs, summing to 3.1 min.", "r²SCAN single point, 2 runs (14 atoms, 288 k-points, spin-polarised, light settings): 11 to 20 s each on 16 vCPUs.", "r²SCAN relaxation (7 atoms, 400 k-points, spin-polarised, 6 steps): 18 s on 4 vCPUs (Intel Xeon 6975P-C).", "r²SCAN single point with band energies, 2 runs (7 atoms, 1,125 k-points, spin-polarised): 13 s (bands at 223 k-points) and 13 s (bands at 11 k-points) on 4 vCPUs (AMD EPYC).", "Together these used 24 vCPU-minutes."]}}